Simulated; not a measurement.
{"formula": "Sr3As2", "space_group": "P-3m1", "property": "lattice thermal conductivity", "of": {"temperature_K": 300}, "method": {"name": "the phonons' Boltzmann equation with three-phonon, four-phonon and isotope scattering, and wave-like tunnelling between branches, on forces from r²SCAN+rVV10", "program": "The DFT code, phono3py 4.13 and FourPhonon 1.3, with our own scripts for the force constants", "known_error": "In our test of r²SCAN near 300 K on 7 crystals with such strongly damped phonons, it was typically a factor of 1.4 from the measured value, and mostly too low."}, "notes": ["The conductivity is a mean over directions, for the perfect lattice as it is at 0 K, whether or not that survives to this temperature.", "The force constants were fitted to the forces in 114 randomly displaced supercells, with Born charges found by perturbation theory with r²SCAN.", "The strongest bonds set the cubic forces' share, which says little of a loosely held atom.", "The carriers' medians are weighted by the heat that each mode carries, and that of the free path needn't be the product of the other two. These medians follow whichever modes still carry the heat, so more scattering can raise them.", "Branches are counted from the lowest at each wavevector.", "The phonons' mesh has 2,475 wavevectors, and a listed mode's share of the heat is that of all its equivalent wavevectors together. The modes nearest Γ also stand for the longer waves that the mesh misses, so their shares, and those of the lowest frequencies, depend on the mesh.", "Tunnelling between branches is in the conductivity, and is left out of the shares of the heat and of the medians.", "An element's sites are numbered in the order in which the structure lists them.", "Wavevectors q are in the reciprocal axes of the conventional cell."], "caution": "Some of these results are doubtful; see the notes after them.", "values": {"conductivity_W_per_m_K": 1.5, "conductivity_by_axis_W_per_m_K": {"a": 1.4, "b": 1.4, "c": 1.5}, "isotopically_pure_conductivity_W_per_m_K": 1.5, "conductivity_in_100_nm_grains_W_per_m_K": 1.2, "frequency_below_which_heat_is_carried_in_100_nm_grains_cm-1": {"50%": 54, "90%": 136}, "percent_of_heat_by_the_lowest_three_branches_in_100_nm_grains": 64, "lattice_thermal_diffusivity_mm2_per_s": 1.2, "isochoric_heat_capacity_MJ_per_m3_K": 1.25, "heat_carriers": {"median_free_path_nm": 8.3, "median_speed_km_per_s": 2.5, "median_lifetime_ps": 3.0, "percent_of_heat_capacity_that_carries_half_the_heat": 1.5}, "frequency_below_which_heat_is_carried_cm-1": {"50%": 44, "90%": 120}, "percent_of_heat_by_frequency_cm-1": {"0 to 20": 19, "20 to 40": 28, "40 to 60": 19, "60 to 80": 10, "80 to 100": 10, "100 to 120": 4, "120 to 140": 3, "140 to 160": 3, "over 160": 3}, "percent_of_heat_by_branch": {"1": 13, "2": 39, "3": 20, "4": 7, "5": 6, "6": 2, "7 to 15": 14}, "modes_that_carry_the_most_heat": [{"branch": 2, "at": "q = (1/15, 0, 1/11)", "equivalent_wavevectors": 6, "frequency_cm-1": 18, "speed_km_per_s": 2.8, "lifetime_ps": 83, "percent_of_heat": 5.1}, {"branch": 2, "at": "q = (1/15, 0, 0)", "equivalent_wavevectors": 6, "frequency_cm-1": 13, "speed_km_per_s": 2.8, "lifetime_ps": 61, "percent_of_heat": 4.5}, {"branch": 3, "at": "q = (1/15, 0, 0)", "equivalent_wavevectors": 6, "frequency_cm-1": 20, "speed_km_per_s": 4.2, "lifetime_ps": 23, "percent_of_heat": 3.8}, {"branch": 2, "at": "q = (1/15, 1/15, 0)", "equivalent_wavevectors": 6, "frequency_cm-1": 24, "speed_km_per_s": 2.8, "lifetime_ps": 55, "percent_of_heat": 3.0}, {"branch": 3, "at": "q = (0, 0, 1/11)", "equivalent_wavevectors": 2, "frequency_cm-1": 12, "speed_km_per_s": 2.7, "lifetime_ps": 100, "percent_of_heat": 2.1}, {"branch": 2, "at": "q = (0, 0, 1/11)", "equivalent_wavevectors": 2, "frequency_cm-1": 12, "speed_km_per_s": 2.7, "lifetime_ps": 100, "percent_of_heat": 2.1}, {"branch": 2, "at": "q = (1/15, 0, 2/11)", "equivalent_wavevectors": 6, "frequency_cm-1": 29, "speed_km_per_s": 2.7, "lifetime_ps": 42, "percent_of_heat": 1.9}, {"branch": 1, "at": "q = (1/15, 0, 0)", "equivalent_wavevectors": 6, "frequency_cm-1": 10, "speed_km_per_s": 2.3, "lifetime_ps": 39, "percent_of_heat": 1.9}], "heat_capacity_weighted_anharmonic_linewidth_percent_of_frequency": 6.0, "cubic_forces_at_classical_thermal_displacements_percent_of_harmonic": 18, "four_phonon_percent_of_heat_carrying_phonons_scattering": 13, "tunnelling_percent_of_conductivity": 14}, "structure": {"cell": {"a": 5.211, "c": 6.88}, "sites": [["Sr", "1a", 0, 0, 0], ["Sr", "2d", "1/3", "2/3", 0.3175], ["As", "2d", "1/3", "2/3", 0.7819]], "relaxed_in": "r²SCAN+rVV10", "starting_structure": "a calculated one from the Alexandria database"}, "ground_state": {"method": "r²SCAN+rVV10", "program": "dft", "energy_above_hull_meV_per_atom": 26, "magnetic_order": "none"}, "notes_on_the_results": {"notes": ["The conductivity would be 16% higher without four-phonon scattering, and 1% lower in the relaxation-time approximation.", "Our own correction for the longest sound waves, which phono3py's mesh samples poorly, gives 8% of the conductivity.", "The grains' walls are taken to scatter every phonon. The conductivity in grains includes 0.20 W/(m K) of tunnelling, which was calculated again with the walls' scattering added to the modes' widths.", "Tunnelling isn't calculated again for the mean values without four-phonon scattering and with one isotope of each element, but is held at 0.21 W/(m K).", "By the fitted force constants, the lowest optical mode at Γ is 91 cm⁻¹, moving the atoms mostly perpendicular to c, with 56% of its kinetic energy on Sr (56% on Sr2) and 44% on As; and the lowest mode of the waves that double the cell, at L, is 23 cm⁻¹, with 79% of its kinetic energy on Sr (53% on Sr2 and 27% on Sr1) and 21% on As. Under 40 cm⁻¹ the fit can be off by tens of cm⁻¹, and can hide a weak instability. A mode can be low because its atoms are heavy, so these shares needn't show which atom is held most loosely.", "At 300 K its phonons are strongly damped. Heat then also shifts their frequencies, which is left out, and can change the value by a third or more.", "A separate calculation of its harmonic spectrum, by frozen waves, found no imaginary mode at its own wavevectors.", "The remaining notes are on the crystal's structure and ground state.", "The crystal lies 26 meV per atom above another structure of this formula, one built by analogy with a form of Sc₃As₂, in space group Pnma.", "At its size, the gap in r²SCAN+rVV10 is typically 20 to 40% too narrow, by our tests, and can be under half the real one."]}, "run_times": {"this_property": ["Drawing of randomly displaced supercells: 1 s on 4 vCPUs (AMD EPYC).", "r²SCAN+rVV10 single point, 60 runs: from 9 s (30 atoms, 2×2×2 k-mesh) to 30 s (30 atoms, 8 k-points) on 16 vCPUs, summing to 16 min.", "r²SCAN+rVV10 single point, 58 runs: from 17 s (20 atoms, 2×2×2 k-mesh) to 66 s (25 atoms, 8 k-points) on 4 vCPUs (Intel Xeon), summing to 31 min.", "r²SCAN DFPT permittivity and Born charges with their ground state (5 atoms, 144 k-points, further k-points of its own for the field's response): 71 s on 4 vCPUs (Intel Xeon).", "phono3py and FourPhonon, phonon Boltzmann transport with three-phonon scattering and randomly sampled four-phonon processes, after a fit of force constants to given forces (5 atoms, 2,475 three-phonon q-points): 2.8 min on 16 vCPUs (AMD EPYC).", "Together these used 7.1 vCPU-hours."]}}